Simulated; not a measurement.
{"formula": "Au4Sb2Te3", "space_group": "C2/m", "property": "plasma frequency and Fermi velocity", "method": {"name": "r²SCAN+rVV10", "program": "The DFT code and BoltzTraP2 26.3.1", "known_error": "In our tests on 28 metals, its plasma frequencies missed the measured ones by 13% in the median and were mostly too high, most of all in the magnets Fe and FeSn, at 1.7 and 2.6 times the measured."}, "notes": ["BoltzTraP2 interpolated the bands from 5408 irreducible k-points. The sums over the Fermi surface are at 300 K, without spin–orbit coupling. The plasma frequency is Drude's, unscreened. All electrons are taken to have one mean free path λ, which isn't calculated. Correlations that make electrons heavier are left out."], "values": {"plasma_frequency_eV": 5.25, "rms_fermi_velocity_1e5_m_per_s": 7.38, "resistivity_times_mean_free_path_1e-16_ohm_m2": 14.2, "lowest_plasma_frequency_eV": 4.57, "highest_plasma_frequency_eV": 5.62, "resistivity_times_mean_free_path_along_best_axis_1e-16_ohm_m2": 12.5, "resistivity_times_mean_free_path_along_worst_axis_1e-16_ohm_m2": 18.3}, "structure": {"cell": {"a": 12.267, "b": 4.128, "c": 9.556, "beta": 116.52}, "sites": [["Au", "4i", 0.105, 0, 0.3383], ["Au", "4i", 0.3274, 0, 0.9901], ["Sb", "4i", 0.2437, 0, 0.6667], ["Te", "2a", 0, 0, 0], ["Te", "4i", 0.4377, 0, 0.3108]], "relaxed_in": "r²SCAN+rVV10", "starting_structure": "a calculated one from the Alexandria database"}, "ground_state": {"method": "r²SCAN+rVV10", "program": "dft", "energy_above_hull_meV_per_atom": 75, "magnetic_order": "none"}, "notes_on_the_results": {"notes": ["The plasma frequency is 5.62 eV along b, 5.48 at 11° from a and 4.57 at 11° from the normal to the ab plane, with a root mean square of 5.25. On their own k-mesh, these sums have 0.46 states per eV and atom at the Fermi level.", "The resistivity times λ is 12.5 × 10⁻¹⁶ Ω m² along b, 13.1 at 9° from a and 18.3 at 9° from the normal to the ab plane, with a harmonic mean of 14.2."]}, "run_times": {"this_property": ["r²SCAN+rVV10 single point with band energies, 14 runs (9 atoms, 240 k-points): from 10 s (bands at 111 k-points) to 40 s (bands at 1,082 k-points) on 16 vCPUs, summing to 5.9 min.", "BoltzTraP2, band interpolation and Boltzmann transport, 4 runs (9 atoms): from 6 s (6 bands, 111 irreducible k-points) to 22 s (7 bands, 1,909 irreducible k-points) on 4 vCPUs (Intel Xeon), summing to 46 s.", "BoltzTraP2, band interpolation and Boltzmann transport (9 atoms, 7 bands, 5,408 irreducible k-points): 1.9 min on 32 vCPUs (AMD EPYC).", "Together these used 2.6 vCPU-hours."]}}